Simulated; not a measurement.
{"formula": "V5Mo2Rh", "space_group": "I4/mmm", "property": "plasma frequency and Fermi velocity", "method": {"name": "r²SCAN", "program": "The DFT code and BoltzTraP2 26.3.1", "known_error": "In our tests on 28 metals, its plasma frequencies missed the measured ones by 13% in the median and were mostly too high, most of all in the magnets Fe and FeSn, at 1.7 and 2.6 times the measured."}, "notes": ["BoltzTraP2 interpolated the bands from 453 irreducible k-points. The sums over the Fermi surface are at 300 K, without spin–orbit coupling. The plasma frequency is Drude's, unscreened. All electrons are taken to have one mean free path λ, which isn't calculated. Correlations that make electrons heavier are left out."], "structure": {"cell": {"a": 6.035, "c": 6.048}, "sites": [["V", "2a", 0, 0, 0], ["V", "8f", 0.25, 0.25, 0.25], ["Mo", "4c", 0, 0.5, 0], ["Rh", "2b", 0, 0, 0.5]], "relaxed_in": "r²SCAN", "starting_structure": "a calculated one from the Alexandria database"}, "values": {"plasma_frequency_eV": 4.97, "rms_fermi_velocity_1e5_m_per_s": 4.93, "resistivity_times_mean_free_path_1e-16_ohm_m2": 10.5, "lowest_plasma_frequency_eV": 4.94, "highest_plasma_frequency_eV": 4.98, "resistivity_times_mean_free_path_along_best_axis_1e-16_ohm_m2": 10.4, "resistivity_times_mean_free_path_along_worst_axis_1e-16_ohm_m2": 10.8}, "ground_state": {"method": "r²SCAN", "program": "dft", "energy_above_hull_meV_per_atom": 10, "magnetic_order": "none"}, "notes_on_the_results": {"notes": ["The plasma frequency is 4.98 eV in the ab plane and 4.94 along c, with a root mean square of 4.97. On their own k-mesh, these sums have 0.54 states per eV and atom at the Fermi level.", "The resistivity times λ is 10.4 × 10⁻¹⁶ Ω m² in the ab plane and 10.8 along c, with a harmonic mean of 10.5."]}, "run_times": {"this_property": ["r²SCAN single point with band energies, 2 runs (8 atoms, 8×8×8 k-mesh): 11 s (bands at 75 k-points) and 21 s (bands at 180 k-points) on 4 vCPUs (AMD EPYC).", "r²SCAN single point with band energies, 3 runs (8 atoms, 8×8×8 k-mesh): from 10 s (bands at 453 k-points) to 12 s (bands at 320 k-points) on 16 vCPUs (AMD EPYC), summing to 33 s.", "BoltzTraP2, band interpolation and Boltzmann transport, 3 runs (8 atoms): from 7 s (13 bands, 75 irreducible k-points) to 12 s (14 bands, 453 irreducible k-points) on 4 vCPUs (AMD EPYC), summing to 27 s.", "Together these used 13 vCPU-minutes."]}}